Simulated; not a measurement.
{"formula": "CsHg(CO3)2", "space_group": "C2/c", "property": "band gap", "method": {"name": "HSE06, without phonons or spin–orbit coupling, but for the values that name the coupling", "program": "dft", "known_error": "We have no test on such magnets, and in our tests on 44 magnetic insulators of 3d metals HSE06 missed the measured gap by 0.7 eV on average."}, "notes": ["That is with the moments along c, and is only an estimate, since a magnet's band edges may be other states in the two methods.", "Coordinates of k are in the reciprocal axes of the conventional cell.", "The remaining notes are on the crystal's structure and ground state.", "r²SCAN can choose the wrong magnetic order, or give one to a crystal that really has none."], "values": {"band_gap_eV": 0.48, "gap_type": "direct", "valence_top_at": "zone-boundary point k = (0.5, 0.5, −0.5)", "conduction_bottom_at": "zone-boundary point k = (0.5, 0.5, −0.5)", "least_direct_gap_eV": 0.48, "band_gap_with_spin_orbit_eV": 0.49, "sizes_of_the_largest_moments_within_atomic_spheres_μB": {"O": 0.13}}, "structure": {"cell": {"a": 11.503, "b": 9.09, "c": 8.09, "beta": 126}, "sites": [["Cs", "4e", 0, 0.1932, 0.25], ["Hg", "4e", 0, 0.7, 0.25], ["C", "8f", 0.2345, 0.4136, 0.1199], ["O", "8f", 0.1385, 0.0939, 0.7182], ["O", "8f", 0.1592, 0.2904, 0.0567], ["O", "8f", 0.1798, 0.4698, 0.5197]], "relaxed_in": "r²SCAN", "starting_structure": "a calculated one from the Alexandria database"}, "ground_state": {"method": "r²SCAN", "program": "dft", "energy_above_hull_meV_per_atom": 59, "band_gap_eV": 0.22, "band_gap_with_spin_orbit_eV": 0.23, "magnetic_order": "antiferromagnetic"}, "notes_on_the_results": {"notes": ["The gap with spin–orbit coupling is HSE06's, plus the 0.01 eV that the coupling adds to the gap in r²SCAN on this structure.", "The coupling changes the ground state's gap by at most a third, and on average narrows its direct gaps by under a third of the least one, so the bands are taken not to be inverted by it.", "The remaining notes are on the crystal's structure and ground state.", "Each spin is spread over several atoms or lies between them. The spin density's absolute value adds up to 1.04 μB per formula unit, and the moments within atomic spheres, without their signs, to 0.57. The state that counts as parallel spins has a net moment of 1.00 μB per formula unit."]}, "run_times": {"this_property": ["HSE06 single point with band energies, 2 runs (20 atoms, 3×3×3 k-mesh, spin-polarised): 2.0 min (bands at 8 k-points) and 4.3 min (bands at 7 k-points) on 16 vCPUs (Intel Xeon)."]}}